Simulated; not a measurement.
{"formula": "BiCuOSe", "space_group": "P4/nmm", "property": "the elastic constants, and the bulk, shear and Young's moduli", "method": {"name": "small strains, starting from the crystal as relaxed in vdW-DF2", "program": "VASP 6.6.1", "run_in": "vdW-DF2", "as_run": ["VASP strained the relaxed crystal, in vdW-DF2."], "in_general": "The cell is strained slightly along each independent direction, its atoms are relaxed, and the elastic constants are read from the stresses, in the ground state's own method and magnetic order. The moduli are Hill's means for a dense polycrystal at 0 K. They say how a perfect crystal gives at first, and nothing of when it yields or breaks. Our DFT code, VASP or ABINIT gives the forces and stresses, and our own scripts fit the constants to them. Outside our DFT code they also relax the atoms, and they correct VASP's stress for its cutoff."}, "notes": ["VASP strained the relaxed crystal, in vdW-DF2."], "caution": "Some of these results are doubtful; see the notes after them.", "values": {"bulk_modulus_in_GPa": 59, "shear_modulus_in_GPa": 15, "Young's_modulus_in_GPa": 43}, "structure": {"origin_choice": 2, "cell": {"a": 4.066, "c": 9.562}, "sites": [["Bi", "2c", 0.25, 0.25, 0.3661], ["Cu", "2a", 0.75, 0.25, 0], ["O", "2b", 0.75, 0.25, 0.5], ["Se", "2c", 0.25, 0.25, 0.8253]], "relaxed_in": "vdW-DF2", "starting_structure": "a calculated one from the Materials Project"}, "notes_on_the_results": {"notes": ["Elastic constants in GPa (atoms relaxed under strains of about 2%, x along a and y in the plane of a and b): C₁₁ = 108, C₁₂ = 41.1, C₁₃ = 40.6, C₃₃ = 79.7, C₄₄ = 6.0, C₆₆ = 27.5.", "A polycrystal, by Hill's mean: bulk modulus 59.5 GPa, shear modulus 15.4 GPa, Young's modulus 42.6 GPa, Poisson's ratio 0.38. The crystal is so anisotropic that the mean is only a rough guide, since Reuss's and Voigt's bounds put the shear modulus between 11.4 and 19.5 GPa.", "A strain moves atoms by up to 0.11 Å, so a constant may depend on the strain's size."]}, "run_times": {"this_calculation": ["The learned potential PET-OMat, finite-difference Hessian to precondition DFT's relaxation, 5 runs (8 atoms): 9 to 10 s each on 4 vCPUs, summing to 48 s.", "VASP, vdW-DF2 relaxation in a fixed cell for the elastic constants, 5 runs (8 atoms, 2,023 k-points): from 4.4 min (2 steps) to 92 min (10 steps) on 16 vCPUs (AMD EPYC), summing to 2.9 h.", "VASP, vdW-DF2 single point for the elastic constants (8 atoms, 2,023 k-points): 4.0 min on 16 vCPUs (AMD EPYC).", "Together these used 47 vCPU-hours."]}}